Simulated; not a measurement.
{"formula": "Ca3Pb(CO3)4", "space_group": "R32", "property": "band gap", "method": {"name": "HSE06, without phonons or spin–orbit coupling, but for the values that name the coupling", "program": "dft", "known_error": "In our tests on 56 compounds of Tl, Pb or Bi, HSE06 without spin–orbit coupling missed the measured gap by 0.5 eV on average, and was usually too wide."}, "notes": ["HSE06's band edges were sought on its k-mesh, at points where the ground state's bands lie at or near their edges, and where its own levels pointed to a narrower gap. So a place that symmetry doesn't fix is usually taken from those bands, and is only rough.", "The change that spin–orbit coupling makes to the gap is from HSE06 made self-consistent with it.", "In our tests on 16 gaps under 4 eV, HSE06 with the coupling was 0.2 eV narrower than measured on average, and it can be 1 eV narrower in an ionic crystal.", "Coordinates of k are in the reciprocal axes of the conventional cell."], "values": {"band_gap_eV": 5.85, "gap_type": "indirect", "valence_top_at": "zone-boundary point k = (0, 1, 0.5)", "conduction_bottom_at": "zone-boundary point k = (0.5, 0.5, 0)", "least_direct_gap_eV": 5.91, "least_direct_gap_at": "near k = (0, 1, 0.38)", "band_gap_with_spin_orbit_eV": 4.93, "gap_type_with_spin_orbit": "direct, or nearly so", "least_direct_gap_with_spin_orbit_eV": 4.93}, "structure": {"cell": {"a": 10.192, "c": 8.735}, "sites": [["Ca", "9d", 0.5339, 0, 0], ["Pb", "3a", 0, 0, 0], ["C", "3b", 0, 0, 0.5], ["C", "9e", 0.4658, 0, 0.5], ["O", "9e", 0.5919, 0, 0.5], ["O", "9e", 0.8738, 0, 0.5], ["O", "18f", 0.0067, 0.2074, 0.824]], "relaxed_in": "r²SCAN", "starting_structure": "a calculated one from the Alexandria database"}, "ground_state": {"method": "r²SCAN", "program": "dft", "energy_above_hull_meV_per_atom": 12, "band_gap_eV": 4.86, "band_gap_with_spin_orbit_eV": 3.96, "magnetic_order": "none"}, "run_times": {"this_property": ["HSE06 single point with band energies, 2 runs (20 atoms, 3×3×3 k-mesh): 17 s (bands at 4 k-points) and 32 s (bands at 5 k-points) on 16 vCPUs (AMD EPYC).", "HSE06+SOC single point with band energies (20 atoms, 3×3×3 k-mesh, bands at 4 k-points): 2.1 min on 16 vCPUs (AMD EPYC).", "Together these used 46 vCPU-minutes."]}}